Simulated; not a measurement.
{"formula": "SrIrSb", "space_group": "C2/m", "property": "optical response and colour of a metal", "method": {"name": "r²SCAN+rVV10", "program": "dft", "known_error": "In our tests on 21 metals, its reflectance near 633 nm missed the measured one by 4 percentage points in the median, but by 19 to 28 in copper, TiN and AuAl₂, and in an earlier test by 38 in VN."}, "notes": ["The spectrum is that of independent particles, without local fields or spin–orbit coupling. The free electrons' damping isn't calculated, but taken as 0.1 eV. The transitions between bands are smeared by 0.1 eV, and their lifetimes, which would smooth peaks and dips, are left out.", "A reflectance is a flat surface's at normal incidence, and the colour is that of its mirror reflection in daylight. They and ε are means over polarisations. The film is free-standing and has that mean ε, and the sunlight is AM1.5G. The sphere is far smaller than the wavelength, and a value for a range is a mean over photon energy.", "The lowest plasmon is taken as the first energy at which ε₁ rises through zero with an ε₂ under 2, or under 5 if that zero is sharp. The strongest peak of energy loss can lie far higher. Over 8 eV ε₁ often grazes zero, so the plasmon can be many eV wide, and another zero could have counted. Its energy hasn't been tested against measurement."], "structure": {"cell": {"a": 11.98, "b": 4.543, "c": 5.948, "beta": 105.14}, "sites": [["Sr", "4i", 0.1215, 0, 0.3067], ["Ir", "4i", 0.2055, 0, 0.8609], ["Sb", "4i", 0.3969, 0, 0.2176]], "relaxed_in": "r²SCAN+rVV10", "starting_structure": "a calculated one from the Alexandria database"}, "values": {"unscreened_plasma_energy_of_free_electrons_eV": 2.38, "least_unscreened_plasma_energy_over_polarisations_eV": 2.13, "polarisation_of_plasmon_and_onset": "in the direction in which the crystal conducts best", "lowest_plasmon_eV": 12.41, "interband_onset_eV": null, "reflectance_percent": {"450 nm": 42, "550 nm": 46, "633 nm": 49, "650 nm": 49}, "permittivity_at_633_nm": {"ε1": -0.3, "ε2": 16}, "interband_ε2": {"0.5 eV": 19, "0.75 eV": 16, "1 eV": 19, "1.25 eV": 22, "1.5 eV": 21, "2 eV": 15, "3 eV": 9.0, "5 eV": 6.3}, "plasmonic_quality_−ε1/ε2_at_633_nm": 0.02, "colour_CIELAB": {"L*": 73, "a*": 2, "b*": 4, "C*": 5}, "sunlight_absorbed_by_an_opaque_piece_percent": 54, "daylight_through_a_10_nm_film_percent": 35, "width_of_hyperbolic_range_eV": 0.0, "absorption_of_a_small_sphere_in_water_um2_per_um3": {"400 to 700 nm": 17, "700 to 1350 nm": 4.7}, "mean_interband_ε2_from_800_to_2500_nm": 20}, "ground_state": {"method": "r²SCAN+rVV10", "program": "dft", "energy_above_hull_meV_per_atom": 107, "magnetic_order": "none"}, "notes_on_the_results": {"notes": ["The free electrons' plasma energy is 2.38 eV (2.6 along b, 2.4 at 27° from c and 2.1 at 11° from a). The plasmon is given for light polarised in the direction in which the crystal conducts best. That polarisation's ε₁ first rises through zero at 0.31 eV, but with an ε₂ of 42 that is too damped to count as a plasmon. The lowest zero that is sharp, or has little loss, is the plasmon at 12.41 eV.", "Up to 8 eV, the mean ε₂ of the transitions between bands has local peaks of 20 at 0.6 eV and 23 at 1.2 eV. For light polarised in the direction in which the crystal conducts best, the ε₂ of the transitions between bands is already over 1 at 0.3 eV, the lowest energy that is looked at, so no onset is given. A clear window, in which it stays under 1 just above the plasmon, is looked for only where the plasmon lies under 5 eV.", "At 633 nm, by axis, ε is −8.3 + 23i along b, 0.04 + 17i at 42° from a and 7.4 + 7.5i at 27° from c. Depending on the polarisation, the reflectance runs from 31 to 64%, a contrast of 32 points by the unrounded values.", "The absorption of a small sphere of it in water has no strong, clear peak between 0.5 and 5 eV, but rises to 53 μm² per μm³ by 5 eV. The sphere's plasmon needs ε₁ near −3.5 and a small ε₂.", "From 1.49 eV to 3.72 eV, ε₁ is negative for one polarisation and positive for another, and that is the widest of several such stretches. But to count as hyperbolic it has to be larger in size than ε₂ in both, and no such range is 0.05 eV wide. Within that stretch it comes nearest at 3.33 eV, where ε is −3.0 + 6.1i along b and 3.4 + 7.2i at 23° from a."]}, "run_times": {"this_property": ["r²SCAN+rVV10 single point with independent-particle optics (6 atoms, 360 k-points, 180-point k-mesh for the optics, 107 bands, k·p interpolation between the k-points): 86 s on 4 vCPUs (AMD EPYC)."]}}